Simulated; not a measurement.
{"formula": "Y2Rh3Ir3B4", "space_group": "P2/m", "property": "optical response and colour of a metal", "method": {"name": "r²SCAN", "program": "dft", "known_error": "In our tests on 21 metals, its reflectance near 633 nm missed the measured one by 4 percentage points in the median, but by 19 to 28 in copper, TiN and AuAl₂, and in an earlier test by 38 in VN."}, "notes": ["The spectrum is that of independent particles, without local fields or spin–orbit coupling. The free electrons' damping isn't calculated, but taken as 0.1 eV. The transitions between bands are smeared by 0.1 eV, and their lifetimes, which would smooth peaks and dips, are left out.", "A reflectance is a flat surface's at normal incidence, and the colour is that of its mirror reflection in daylight. They and ε are means over polarisations. The film is free-standing and has that mean ε, and the sunlight is AM1.5G. The sphere is far smaller than the wavelength, and a value for a range is a mean over photon energy.", "The lowest plasmon is taken as the first energy at which ε₁ rises through zero with an ε₂ under 2, or under 5 if that zero is sharp. The strongest peak of energy loss can lie far higher. Over 8 eV ε₁ often grazes zero, so the plasmon can be many eV wide, and another zero could have counted. Its energy hasn't been tested against measurement."], "values": {"unscreened_plasma_energy_of_free_electrons_eV": 4.44, "least_unscreened_plasma_energy_over_polarisations_eV": 2.82, "polarisation_of_plasmon_and_onset": "in the direction in which the crystal conducts best", "lowest_plasmon_eV": 15.95, "interband_onset_eV": null, "reflectance_percent": {"450 nm": 47, "550 nm": 55, "633 nm": 58, "650 nm": 58}, "permittivity_at_633_nm": {"ε1": 0.04, "ε2": 19}, "interband_ε2": {"0.5 eV": 53, "0.75 eV": 38, "1 eV": 22, "1.25 eV": 20, "1.5 eV": 22, "2 eV": 18, "3 eV": 15, "5 eV": 8.6}, "colour_CIELAB": {"L*": 79, "a*": 0, "b*": 7, "C*": 7}, "sunlight_absorbed_by_an_opaque_piece_percent": 41, "daylight_through_a_10_nm_film_percent": 26, "width_of_hyperbolic_range_eV": 0.0, "absorption_of_a_small_sphere_in_water_um2_per_um3": {"400 to 700 nm": 16, "700 to 1350 nm": 4.0}, "mean_interband_ε2_from_800_to_2500_nm": 29}, "structure": {"cell": {"a": 5.406, "b": 3.126, "c": 9.391, "beta": 90.09}, "sites": [["Y", "2m", 0.2494, 0, 0.2501], ["Rh", "1b", 0, 0.5, 0], ["Rh", "1e", 0.5, 0.5, 0], ["Rh", "1f", 0, 0.5, 0.5], ["Ir", "1h", 0.5, 0.5, 0.5], ["Ir", "2n", 0.2494, 0.5, 0.7506], ["B", "2m", 0.2505, 0, 0.5837], ["B", "2m", 0.2499, 0, 0.9158]], "relaxed_in": "r²SCAN", "starting_structure": "a guess, made by putting other elements into another crystal's structure, and relaxing or resizing it with learned potentials"}, "ground_state": {"method": "r²SCAN", "program": "dft", "energy_above_hull_meV_per_atom": 22, "magnetic_order": "none"}, "notes_on_the_results": {"notes": ["The free electrons' plasma energy is 4.44 eV (6.6 along b, 2.9 at 39° from a and 2.8 at 40° from c). The plasmon is given for light polarised in the direction in which the crystal conducts best. That polarisation's ε₁ first rises through zero at 2.76 eV, but with an ε₂ of 6.5 that is too damped to count as a plasmon. The lowest zero that is sharp, or has little loss, is the plasmon at 15.95 eV.", "Up to 8 eV, the mean ε₂ of the transitions between bands has a local peak of 8.6 at 6.9 eV. For light polarised in the direction in which the crystal conducts best, the ε₂ of the transitions between bands is already over 1 at 0.3 eV, the lowest energy that is looked at, so no onset is given. A clear window, in which it stays under 1 just above the plasmon, is looked for only where the plasmon lies under 5 eV.", "At 633 nm, by axis, ε is −11 + 12i along b, 4.0 + 22i at 19° from a and 7.5 + 23i at 19° from c. Depending on the polarisation, the reflectance runs from 52 to 69%, a contrast of 17 points.", "The absorption of a small sphere of it in water has no strong, clear peak between 0.5 and 5 eV, but rises to 52 μm² per μm³ by 5 eV. The sphere's plasmon needs ε₁ near −3.5 and a small ε₂.", "From 0.43 eV to 4.16 eV, ε₁ is negative for one polarisation and positive for another, and that is the widest of several such stretches. But to count as hyperbolic it has to be larger in size than ε₂ in both, and no such range is 0.05 eV wide. Within that stretch it comes nearest at 1.31 eV, where ε is −26 + 16i along b and 15 + 22i along c."]}, "run_times": {"this_property": ["r²SCAN single point with independent-particle optics (12 atoms, 360 k-points, 180-point k-mesh for the optics, 162 bands, k·p interpolation between the k-points): 24 s on 16 vCPUs (AMD EPYC)."]}}